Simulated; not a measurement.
{"formula": "VCo4Ga5", "space_group": "P4/mmm", "property": "magnetocrystalline anisotropy and orbital moments", "method": {"name": "r²SCAN with spin–orbit coupling, in the projected form, by second variation, summed by tetrahedra", "program": "dft", "known_error": "On 20 ferromagnetic metals in our tests, given their measured structures and orders, it had the measured easy direction for 16 and the anisotropy constant within a factor of two for 10, but another order can reverse its sign. r²SCAN has no unique form for spins that can tilt. On 60 random magnets with small cells, in the DFT code but with smearing, older PAW data and coarser k-meshes, the spin–orbit part in its multicollinear form, which we trust less, differed from the projected form's by a median of 21%, and had the other sign for 6. In the projected form, second variation came within 10% of self-consistent runs for 56 of the 58 of those that had both."}, "notes": ["The anisotropy is for 0 K, and includes the dipolar energy. We haven't tested the orbital moments against measurements.", "The remaining notes are on the crystal's structure and ground state.", "r²SCAN puts the magnetic metals Cr, Fe and Co too low in energy beside many of their compounds, so one that has been made can seem unstable, most of all where that element is among its competing phases.", "r²SCAN can give a metal moments that are too large, or that the real one lacks, and can choose the wrong order."], "structure": {"cell": {"a": 2.773, "c": 15.914}, "sites": [["V", "1a", 0, 0, 0], ["Co", "2g", 0, 0, 0.2179], ["Co", "2g", 0, 0, 0.4062], ["Ga", "1d", 0.5, 0.5, 0.5], ["Ga", "2h", 0.5, 0.5, 0.1212], ["Ga", "2h", 0.5, 0.5, 0.3111]], "relaxed_in": "r²SCAN", "starting_structure": "a calculated one from the Alexandria database"}, "values": {"anisotropy_constant_MJ_per_m3": 0.24, "anisotropy_energy_meV_per_magnetic_atom": 0.037, "easy_axis": "c", "direction_is_clear_of_the_k_point_error": true, "orbital_moments_μB": {"spins along c": {"V": -0.019, "Co1": 0.037, "Co2": 0.033}, "spins along a": {"V": -0.024, "Co1": 0.043, "Co2": 0.042}}}, "ground_state": {"method": "r²SCAN", "program": "dft", "energy_above_hull_meV_per_atom": 58, "magnetic_order": "antiferromagnetic"}, "notes_on_the_results": {"notes": ["In the calculated order, spins are opposed in all of the Co1–Co1 pairs at 2.77 Å and in all of the Co2–Co2 pairs at 2.77 Å. An element's sites are numbered as they come in the structure. The real crystal's pattern can be another.", "Spin–orbit coupling is added to the collinear state by second variation. In r²SCAN the spin moments within atomic spheres are V ±1.71, Co1 ±0.79, Co2 ±0.83 μB. The magnetic atoms are taken to be those of V, Co1 and Co2.", "The easy axis is c. Spins at right angles to it, along a, cost 0.0371 meV per magnetic atom more, so K = 0.243 MJ/m³, to within about 0.006 from the k-points and how they are summed.", "In meV per magnetic atom, the energy along a less that along c is made of +0.0309 from spin–orbit coupling in second variation with smearing, −0.0011 from removing the smearing and +0.0072 from the dipolar fields between the atoms (without a sample's shape). Half the change in each element's spin–orbit energy is V −0.0015, Co +0.0303, Ga +0.0011. That splits what two elements cause together equally between them, and would add up to the first part if second order were exact.", "Orbital moments are means over a site's atoms, projected on orthogonalised (Löwdin) atomic orbitals, in second variation, and positive where parallel to the atom's spin.", "The dipolar part is summed over the spin density of the run without spin–orbit coupling. It leaves out each atom's field on itself, taking an atom to be all the points that lie nearest to it. With touching spheres as the atoms, it would be +0.0068 meV per magnetic atom, in place of +0.0072.", "In its projected form, r²SCAN sees the spin density only along the direction that is being tested, so a tilt of the spins away from that direction has no exchange field.", "The finest k-mesh has 1,600 points. The directions' energies are summed on it by tetrahedra, which have no smearing but converge more slowly with the k-mesh. The density, the spin and orbital moments and the elements' shares have a Gaussian smearing of 0.1 eV. The PAW data and the cutoff, of 561 eV, are the defaults of the DFT code."]}, "run_times": {"this_property": ["r²SCAN single point (20 atoms, 200 k-points, spin-polarised): 18 s on 8 vCPUs (Intel Xeon).", "NumPy and SciPy, dipolar sum over the spin density: 7 s on 8 vCPUs (Intel Xeon).", "r²SCAN single point with force-theorem magnetic anisotropy, continued from the converged state (20 atoms, 200 k-points, 1,600-point k-mesh for the non-self-consistent bands, spin-polarised): 4.8 min on 8 vCPUs (Intel Xeon).", "Together these used 42 vCPU-minutes."]}}